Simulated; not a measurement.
{"formula": "Cs2RbSb2Br9", "space_group": "P-3m1", "property": "refractive index and optical absorption", "method": {"name": "r²SCAN+rVV10 by independent particles, moved to HSE06's gap, without excitons, local fields, phonons or spin–orbit coupling", "program": "dft", "known_error": "In our tests on 54 crystals with direct gaps over 1.2 eV, it missed the refractive index measured below the gap by 3% on average, while Abbe numbers were about a quarter too high, and absorption near the edge was often only half the measured."}, "notes": ["If p, d or f levels of Sb form a band edge, spin–orbit coupling mixes them, which can shrink the spread between polarisations.", "The onsets share the error of HSE06's gap. In our tests on 31 oxides and halides of Zn, Cd, Ga, In, Ge, Sn or Sb, HSE06's gap was nearly always narrower than the measured one, by 0.55 eV on average.", "The remaining notes are on the crystal's structure and ground state.", "The gap of a halide in r²SCAN+rVV10 is typically 25 to 35% too narrow, by our tests.", "With spin–orbit coupling a gap in r²SCAN+rVV10 is usually too narrow, so it needn't be nearer the real one than the gap without."], "caution": "Some of these results are doubtful; see the notes after them.", "values": {"refractive_index_at_long_wavelengths": 2.18, "electronic_permittivity": 4.77, "refractive_index_at_589_nm": 2.45, "refractive_index_at_589_nm_by_polarisation": {"across c": 2.44, "along c": 2.46}, "birefringence_at_long_wavelengths": 0.004, "birefringence_at_589_nm": 0.015, "abbe_number": null, "onset_of_direct_absorption_at_1_per_μm_eV": 2.42, "onset_above_band_gap_eV": 0.04, "onset_of_direct_absorption_at_10_per_μm_eV": 2.72, "direct_absorption_at_589_nm_per_μm": 0, "efficiency_of_an_ideal_solar_cell_0.5_μm_thick_by_direct_absorption_percent": 13.5}, "structure": {"cell": {"a": 7.789, "c": 9.672}, "sites": [["Cs", "2d", "1/3", "2/3", 0.3314], ["Rb", "1a", 0, 0, 0], ["Sb", "2d", "1/3", "2/3", 0.8089], ["Br", "3e", 0.5, 0, 0], ["Br", "6i", 0.1662, 0.8338, 0.6616]], "relaxed_in": "r²SCAN+rVV10", "starting_structure": "a calculated one, made by putting other elements into a structure from the Materials Project or the Crystallography Open Database and relaxing it with the learned potential PET-OMat"}, "ground_state": {"method": "r²SCAN+rVV10", "program": "dft", "energy_above_hull_meV_per_atom": 6, "magnetic_order": "none"}, "notes_on_the_results": {"notes": ["Every transition is moved up by 0.37 eV, which makes the least direct gap 2.38 eV, as in HSE06. That is also its band gap.", "The transition across r²SCAN+rVV10's least direct gap, at Γ, is allowed: its Kane energy 2|p|²/m is 2.17 eV, as a mean over polarisations (0.00 across c and 6.5 along c).", "Some polarisation reaches 1 per μm at 2.38 eV, and at 2.65 eV all of them do, a spread of 0.27 eV. By axis, it is first reached at 2.65 eV across c and 2.38 eV along c.", "Up to 9 eV, the mean ε₂, smoothed by 0.1 eV, has peaks of 6.1 at 3.2 eV, 3.9 at 4.3 eV, 4.9 at 5.2 eV and 5.0 at 8.4 eV.", "The mean index rises by 0.3891 from 656 to 486 nm, for an Abbe number of 3.7, which doesn't count, since the crystal absorbs at or near those wavelengths.", "Sunlight (AM1.5G) offers 7.8 mA/cm² above the band gap of 2.38 eV, of which a film 500 nm thick on a mirror, with no reflection at its front, absorbs 7.1. With only the radiative loss of a perfect absorber with that gap, a film's efficiency would be 13.5%.", "Spin–orbit coupling, which is left out, narrows the least direct gap by 0.11 eV, and may move the onsets by as much."]}, "run_times": {"this_property": ["HSE06 single point with band energies (14 atoms, 18 k-points, bands at 4 k-points): 46 s on 16 vCPUs (Intel Xeon).", "r²SCAN+rVV10 single point with independent-particle optics (14 atoms, 36 k-points, 146 bands, k·p interpolation between the k-points): 69 s on 4 vCPUs (Intel Xeon).", "r²SCAN+rVV10 single point with independent-particle optics (14 atoms, 36 k-points, 1 k-point for the optics, 29 empty bands): 43 s on 4 vCPUs (Intel Xeon).", "Together these used 20 vCPU-minutes."]}}